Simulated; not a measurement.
{"formula": "Li3IBr2", "space_group": "Imm2", "property": "refractive index and optical absorption", "method": {"name": "r²SCAN+rVV10 by independent particles, moved to HSE06's gap, without excitons, local fields, phonons or spin–orbit coupling", "program": "dft", "known_error": "In our tests on 54 crystals with direct gaps over 1.2 eV, it missed the refractive index measured below the gap by 3% on average, while Abbe numbers were about a quarter too high, and absorption near the edge was often only half the measured."}, "notes": ["If p, d or f levels of I form a band edge, spin–orbit coupling mixes them, which can shrink the spread between polarisations.", "The onsets rest on HSE06's gap, which is too narrow in such halides, and leave out excitons, which lower a real edge and so take back part of that error. In our tests on five, that gap lay from 1.5 eV under the measured edge of absorption to 0.3 above it.", "The remaining notes are on the crystal's structure and ground state.", "The gap of a halide in r²SCAN+rVV10 is typically 25 to 35% too narrow, by our tests.", "With spin–orbit coupling a gap in r²SCAN+rVV10 is usually too narrow, so it needn't be nearer the real one than the gap without."], "caution": "Some of these results are doubtful; see the notes after them.", "values": {"refractive_index_at_long_wavelengths": 1.73, "electronic_permittivity": 2.99, "refractive_index_at_589_nm": 1.76, "birefringence_at_long_wavelengths": 0.001, "birefringence_at_589_nm": 0.001, "abbe_number": 34, "onset_of_direct_absorption_at_1_per_μm_eV": 5.62, "onset_above_band_gap_eV": 0.31, "onset_of_direct_absorption_at_10_per_μm_eV": 6.33, "direct_absorption_at_589_nm_per_μm": 0, "efficiency_of_an_ideal_solar_cell_0.5_μm_thick_by_direct_absorption_percent": 0.0}, "structure": {"cell": {"a": 4.258, "b": 12.755, "c": 5.926}, "sites": [["Li", "2a", 0, 0, 0], ["Li", "4d", 0, 0.3225, 0.0513], ["I", "2b", 0, 0.5, 0.7869], ["Br", "4d", 0, 0.1697, 0.7826]], "relaxed_in": "r²SCAN+rVV10", "starting_structure": "a calculated one from the Alexandria database"}, "ground_state": {"method": "r²SCAN+rVV10", "program": "dft", "energy_above_hull_meV_per_atom": 17, "magnetic_order": "none"}, "notes_on_the_results": {"notes": ["Every transition is moved up by 0.51 eV, which makes the least direct gap 5.35 eV, as in HSE06. The band gap in HSE06 is 5.31 eV, and without phonons nothing is absorbed between the two.", "The transition across r²SCAN+rVV10's least direct gap, at Γ, is allowed: its Kane energy 2|p|²/m is 1.40 eV, as a mean over polarisations (4.2 along a, 0.00 along b and 0.00 along c).", "Some polarisation reaches 1 per μm at 5.39 eV, and at 5.79 eV all of them do, a spread of 0.40 eV. By axis, it is first reached at 5.39 eV along a, 5.77 eV along b and 5.79 eV along c.", "Up to 12 eV, the mean ε₂, smoothed by 0.1 eV, has peaks of 5.6 at 8.1 eV and 7.2 at 9.4 eV.", "Spin–orbit coupling, which is left out, narrows the least direct gap by 0.19 eV, and may move the onsets by as much."]}, "run_times": {"this_property": ["HSE06 single point with band energies (6 atoms, 48 k-points, bands at 2 k-points): 4 s on 16 vCPUs (AMD EPYC).", "r²SCAN+rVV10 single point with independent-particle optics (6 atoms, 120 k-points, 60-point k-mesh for the optics, 50 bands, k·p interpolation between the k-points): 22 s on 4 vCPUs (Intel Xeon).", "r²SCAN+rVV10 single point with independent-particle optics (6 atoms, 120 k-points, 1 k-point for the optics, 17 empty bands): 24 s on 4 vCPUs (Intel Xeon).", "Together these used 4.1 vCPU-minutes."]}}